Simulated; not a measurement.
{"series": "The residual resistivity of TaC (rock salt) with vacancies on sites of Ta", "what_changes": "their number", "about": "These values are gathered from the members' own records, and the series may have further members that aren't given here. A pair of members is compared in the methods that have both. The methods disagree on it if two put it in opposite orders, each by more than any stated margin, and it's otherwise too close to tell if one is within that margin. Signs are counted likewise. A percentage is null where the mean size is within the margin. Agreement between methods doesn't show that they're right.", "quantities": [{"quantity": "the residual resistivity, in µΩ·cm", "methods_and_checks": ["The Kubo–Greenwood formula on plane-wave DFT in VASP, with our own extrapolation from an added scattering rate η to none, in three random supercells of about 200 sites, with their atoms at rest after relaxations by a learned potential and then PBEsol. The cells' scatter leaves a value unsure by several per cent or more, in all the methods alike, so close members' order is unsure. We didn't calculate whether a crystal would hold so much disorder. We compared about 680 of our results with about 3 defects for each 100 sites, in PBEsol, with the dilute limit by another method and program, which they needn't match exactly. In hosts with ample carriers, about 530 defects with no spin gave a median of 0.99 times that limit, with four fifths between 0.78 and 1.22 times, and all between 0.3 and 2.5. Another 70 weak scatterers, whose limit is under 5 µΩ·cm, gave 0.8 to 2.3 times, and 34 that were run with spin 0.2 to 1.9. In semimetals and other hosts with few carriers, 46 gave 0.1 to 3.3 times. That leaves out the cases that we call unresolved and ten whose guests lay in another place, and no larger amount was compared. The functionals share these errors, so their spread is no bound on them. This method narrowly passed its lab check on crystals. r²SCAN (or PBEsol, for three with moments) was off by a factor of 1.32 on average, where our limit for passing is 1.35, against the measured residual resistivities of 21 crystals with 2 to 26% of vacancies or solutes. It gave 0.6 to 1.3 times the measured value, but 3.5 times for one nitride whose perfect crystal is unstable. It put in the right order all ten pairs that differ only in amount, and whose measured values differ by over 20%. None had interstitials or exchanged atoms, and none was of NiAl, TiN, Ru, Mo, Rh or Ir."], "members": [{"member": "2.9 for each 100 of all its sites, which is 6% of its Ta sites", "r²SCAN": 34.4, "PBEsol": 34.4, "LDA": 34.8}, {"member": "5.8 for each 100 of all its sites, which is 12% of its Ta sites", "note": "Up to 2 of a cell's light atoms ended within 1.6 Å of another, and so are bonded to each other.", "r²SCAN": 74.3, "PBEsol": 74.3, "LDA": 75.2}, {"member": "12.0 for each 100 of all its sites, which is 24% of its Ta sites", "note": "Up to 12 of a cell's light atoms ended within 1.6 Å of another, and so are bonded to each other.", "r²SCAN": 191.0, "PBEsol": 182.0, "LDA": 183.0}], "agreement": {"margin": 2.0, "all methods": {"on_each_member's_sign": {"agree": 3, "disagree": 0}, "on_each_pair's_order": {"agree": 3, "disagree": 0}}, "PBEsol against r²SCAN": {"on_each_member's_sign": {"agree": 3, "disagree": 0}, "on_each_pair's_order": {"agree": 3, "disagree": 0}, "mean_difference": -3.0, "mean_absolute_difference_as_percent_of_the_mean_size": 3.0, "mean_absolute_difference_in_changes_between_members_as_percent_of_their_mean_size": 5.7}, "LDA against r²SCAN": {"on_each_member's_sign": {"agree": 3, "disagree": 0}, "on_each_pair's_order": {"agree": 3, "disagree": 0}, "mean_difference": -2.23, "mean_absolute_difference_as_percent_of_the_mean_size": 3.1, "mean_absolute_difference_in_changes_between_members_as_percent_of_their_mean_size": 5.7}}}]}